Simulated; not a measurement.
{"formula": "LaMgCuGe2", "space_group": "I-4m2", "property": "orbital make-up of the electronic states", "method": {"name": "r²SCAN, with Löwdin's projections of the states", "program": "our DFT code", "known_error": "In our tests on 61 crystals, our DFT code and VASP agreed within 0.05 eV on a centre and 1 point on a share nine times in ten, but another choice of orbitals often changes a share by 10 to 60% of itself, and typically moves a centre by 0.1 eV, or by 0.3 for an early metal's d and 0.7 for a metal's p."}, "notes": ["Our DFT code projects the states on free atoms' orbitals, made orthogonal by Löwdin's method, and our own script averages over energy, so counts and shares are approximate.", "A shell's centre is the mean energy of the middle 80% of its filled states, over all its element's atoms, and its marks are the means around their 10% and 90% points. Its count includes its share of the bonds, so a formally empty shell has one too.", "Energies are from the Fermi level, and states are counted down to −12 eV, or −17 for La 5d, Ge 4s and Ge 4p. A shell may have gaps between its marks, so its centre is a mean and needn't be a level. Weight in a distant band can pull a mark far out, and the centre too.", "Densities of states are of both spins, and are converged to about 5%, except beside narrow peaks and in dips. Those at the Fermi level are averaged over about 0.1 eV, so beside a steep edge they take in its tail.", "The rest of the states lies in shells that aren't named, such as most elements' outer s, or in no orbital, as between the atoms. Most metals' empty p shells aren't projected on, so their neighbours' counts and shares take in part of that weight.", "The d shell of La is wide enough to take in part of the neighbours' states, so its weight in the filled states and at the Fermi level can be too high.", "The f shell of La is empty in the free atom, so its count is mixed in from other states, and its weight in the filled states and at the Fermi level depends much on the projection."], "values": {"filled_shells": {"La 5d": {"electrons_per_atom": 2.2, "centre_eV": -2.8, "lower_mark_eV": -8.2, "upper_mark_eV": -0.6}, "La 4f": {"electrons_per_atom": 0.2, "centre_eV": -1.77, "lower_mark_eV": -5.2, "upper_mark_eV": -0.2}, "Cu 3d": {"electrons_per_atom": 9.7, "centre_eV": -3.41, "lower_mark_eV": -4.0, "upper_mark_eV": -2.4}, "Ge 4s": {"electrons_per_atom": 1.4, "centre_eV": -9.1, "lower_mark_eV": -10.5, "upper_mark_eV": -4.6}, "Ge 4p": {"electrons_per_atom": 3.4, "centre_eV": -3.07, "lower_mark_eV": -5.8, "upper_mark_eV": -1.1}}, "states_at_the_fermi_level_per_eV_per_atom": 0.46, "mean_states_per_eV_per_atom_in_ranges_from_the_fermi_level": {"−1.5 to 0 eV": 0.28, "−0.3 to 0 eV": 0.27, "0 to 0.3 eV": 0.58, "0 to 1.5 eV": 0.41}, "shares_at_the_fermi_level_percent": {"La 5d": 39, "Ge 4p": 30, "Ge 4s": 7, "La 4f": 6, "Cu 3d": 6, "the rest": 12}, "states_at_the_fermi_level_per_eV_per_atom_of_its_element": {"La 5d": 0.89, "La 4f": 0.15, "Cu 3d": 0.15, "Ge 4s": 0.075, "Ge 4p": 0.34}}, "structure": {"cell": {"a": 4.282, "c": 10.928}, "sites": [["La", "2a", 0, 0, 0], ["Mg", "2c", 0, 0.5, 0.25], ["Cu", "2d", 0, 0.5, 0.75], ["Ge", "4e", 0, 0, 0.3847]], "relaxed_in": "r²SCAN", "starting_structure": "a calculated one from the Open Quantum Materials Database"}, "ground_state": {"method": "r²SCAN", "program": "our DFT code", "energy_above_hull_meV_per_atom": 54, "magnetic_order": "none"}, "notes_on_the_results": {"notes": ["Within 1.5 eV of the Fermi level the density of states, per eV and atom and averaged over about 0.1 eV, is highest (0.78) at the upper end of that range. Within 1.5 eV of the Fermi level it is lowest (0.17) at −0.40 eV."]}, "run_times": {"this_property": ["Our DFT code, r²SCAN single point with density of states (5 atoms, 9×9×9 k-mesh, 17×17×17 k-mesh for the density of states): 60 s on 4 vCPUs (AMD EPYC)."]}}